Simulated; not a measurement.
{"formula": "Fe2Rh3Pt3", "space_group": "Pmmm", "property": "magnetic moments under pressure", "method": {"name": "r²SCAN, from cells of slightly less and more volume with the shape and atoms relaxed, at 0 K", "program": "dft", "known_error": "In our tests of r²SCAN on three strongly magnetic metals, the net moment's fall with pressure was within 12% of the measured one in two of them, but three times too small in YFe₂, and in 29 crystals whose d ln m/d ln V was 1 or more, another meta-GGA found no magnetic order in half, and typically differed by a factor of two in the rest."}, "notes": ["The values leave out spin–orbit coupling.", "The remaining notes are on the crystal's structure and ground state.", "r²SCAN can give a metal moments that are too large, or that the real one lacks, and can choose the wrong order."], "structure": {"cell": {"a": 3.833, "b": 3.856, "c": 7.612}, "sites": [["Fe", "2q", 0, 0, 0.2461], ["Rh", "1b", 0.5, 0, 0], ["Rh", "1d", 0.5, 0, 0.5], ["Rh", "1e", 0, 0.5, 0], ["Pt", "1g", 0, 0.5, 0.5], ["Pt", "2t", 0.5, 0.5, 0.2478]], "relaxed_in": "r²SCAN", "starting_structure": "a calculated one from the Alexandria database"}, "values": {"log_moment_slope_with_log_volume": 0.52, "hydrostatic_bulk_modulus_GPa": 248}, "ground_state": {"method": "r²SCAN", "program": "dft", "energy_above_hull_meV_per_atom": 0, "magnetic_order": "ferromagnetic"}, "notes_on_the_results": {"notes": ["With 2% less and more volume (steps of 0.02 in ln V), and the shape and atoms relaxed, in the same magnetic order, the pressure changes by +5.22 and −4.71 GPa, which is a bulk modulus of 248 GPa. Each 1% of volume changes a by 0.33%, b by 0.34% and c by 0.33%.", "The integral of the spin density's size, which is 1.20 μB per atom, changes by −1.01% when squeezed and by +1.06% when stretched, so d ln m/d ln V is 0.52. The net moment changes by −0.073 and +0.077 μB per formula unit."]}, "run_times": {"this_property": ["r²SCAN relaxation in a fixed cell, 6 runs (8 atoms, 800 k-points, spin-polarised): from 21 s to 25 s (both of those: 2 steps) on 16 vCPUs (AMD EPYC), summing to 2.3 min."]}}